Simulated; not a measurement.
{"formula": "La8RuAu5", "space_group": "I-4", "property": "orbital make-up of the electronic states", "method": {"name": "r²SCAN, with Löwdin's projections of the states", "program": "our DFT code", "known_error": "In our tests on 61 crystals, our DFT code and VASP agreed within 0.05 eV on a centre and 1 point on a share nine times in ten, but another choice of orbitals often changes a share by 10 to 60% of itself, and typically moves a centre by 0.1 eV, or by 0.3 for an early metal's d and 0.7 for a metal's p."}, "notes": ["Our DFT code projects the states on free atoms' orbitals, made orthogonal by Löwdin's method, and our own script averages over energy, so counts and shares are approximate.", "A shell's centre is the mean energy of the middle 80% of its filled states, over all its element's atoms, and its marks are the means around their 10% and 90% points. Its count includes its share of the bonds, so a formally empty shell has one too.", "Energies are from the Fermi level, and states are counted down to −12 eV, or −17 for La 5d. A shell may have gaps between its marks, so its centre is a mean and needn't be a level. Weight in a distant band can pull a mark far out, and the centre too.", "Densities of states are of both spins, and are converged to about 5%, except beside narrow peaks and in dips. Those at the Fermi level are averaged over about 0.1 eV, so beside a steep edge they take in its tail.", "The rest of the states lies in shells that aren't named, such as most elements' outer s, or in no orbital, as between the atoms. Most metals' empty p shells aren't projected on, so their neighbours' counts and shares take in part of that weight.", "The d shell of La is wide enough to take in part of the neighbours' states, so its weight in the filled states and at the Fermi level can be too high.", "The f shell of La is empty in the free atom, so its count is mixed in from other states, and its weight in the filled states and at the Fermi level depends much on the projection.", "These states are calculated without spin–orbit coupling, which would split Au 5d."], "values": {"filled_shells": {"La 5d": {"electrons_per_atom": 2.2, "centre_eV": -1.94, "lower_mark_eV": -5.1, "upper_mark_eV": -0.2}, "La 4f": {"electrons_per_atom": 0.2, "centre_eV": -1.94, "lower_mark_eV": -5.1, "upper_mark_eV": -0.1}, "Ru 4d": {"electrons_per_atom": 7.4, "centre_eV": -2.22, "lower_mark_eV": -2.6, "upper_mark_eV": -1.6}, "Au 5d": {"electrons_per_atom": 9.5, "centre_eV": -5.1, "lower_mark_eV": -5.4, "upper_mark_eV": -4.8}}, "states_at_the_fermi_level_per_eV_per_atom": 1.08, "mean_states_per_eV_per_atom_in_ranges_from_the_fermi_level": {"−1.5 to 0 eV": 0.7, "−0.3 to 0 eV": 0.91, "0 to 0.3 eV": 1.17, "0 to 1.5 eV": 1.27}, "shares_at_the_fermi_level_percent": {"La 5d": 71, "La 4f": 7, "Au 5d": 3, "Ru 4d": 2, "the rest": 17}, "states_at_the_fermi_level_per_eV_per_atom_of_its_element": {"La 5d": 1.34, "La 4f": 0.14, "Ru 4d": 0.28, "Au 5d": 0.077}}, "structure": {"cell": {"a": 9.19, "c": 9.57}, "sites": [["La", "8g", 0.0548, 0.1802, 0.3059], ["La", "8g", 0.0649, 0.2876, 0.9421], ["Ru", "2a", 0, 0, 0], ["Au", "2c", 0, 0.5, 0.25], ["Au", "8g", 0.1148, 0.2543, 0.6178]], "relaxed_in": "r²SCAN", "starting_structure": "a calculated one from the Alexandria database"}, "ground_state": {"method": "r²SCAN", "program": "our DFT code", "energy_above_hull_meV_per_atom": 56, "magnetic_order": "none"}, "notes_on_the_results": {"notes": ["Within 1.5 eV of the Fermi level the density of states, per eV and atom and averaged over about 0.1 eV, is highest (1.89) at the upper end of that range. Within 1.5 eV of the Fermi level it is lowest (0.28) at the lower end of that range."]}, "run_times": {"this_property": ["Our DFT code, r²SCAN single point with density of states (14 atoms, 6×6×6 k-mesh, 10×10×10 k-mesh for the density of states): 80 s on 16 vCPUs (AMD EPYC)."]}}